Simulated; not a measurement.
{"formula": "Li3AgSe2", "space_group": "Ibam", "property": "electric field gradients and quadrupole couplings", "method": {"name": "r²SCAN", "program": "dft", "known_error": "In our tests on 74 crystals, 83 quadrupole couplings of various elements lay typically 10% from the measured ones, and within 25% four times in five, though small ones can be far off."}, "notes": ["The gradients are for atoms at rest. Vzz is the tensor's principal value of largest size. A coupling is the size of eQVzz/h, for the isotope's tabulated quadrupole moment Q (Stone, IAEA, INDC(NDS)-0833, 2021). A site's number counts its element's sites in the structure's order.", "The remaining notes are on the crystal's structure and ground state.", "r²SCAN puts Cu's and Ag's filled d levels too high, so such a compound's gap is typically 0.6 to 1.1 eV too narrow, and can close."], "values": {"sites": {"Li1": {"Vzz_1e21_V_per_m2": 0.052, "asymmetry": 0.68, "Vzz_axis": "along a", "isotope": "7Li", "quadrupole_coupling_size_MHz": 0.051, "highest_NQR_line_MHz": 0.027}, "Li2": {"Vzz_1e21_V_per_m2": -0.056, "asymmetry": 0.25, "Vzz_axis": "at 83° to its shortest bond (to Se)", "isotope": "7Li", "quadrupole_coupling_size_MHz": 0.054, "highest_NQR_line_MHz": 0.027}, "Ag": {"Vzz_1e21_V_per_m2": -19.9, "asymmetry": 0.21}, "Se": {"Vzz_1e21_V_per_m2": 13.0, "asymmetry": 0.15}}}, "structure": {"cell": {"a": 6.165, "b": 12.195, "c": 6.303}, "sites": [["Li", "4a", 0, 0, 0.25], ["Li", "8g", 0, 0.2679, 0.25], ["Ag", "4d", 0.5, 0, 0], ["Se", "8j", 0.2107, 0.1397, 0]], "relaxed_in": "r²SCAN", "starting_structure": "a calculated one, made by putting other elements into a structure from the Materials Project or the Crystallography Open Database and relaxing it with the learned potential PET-OMat"}, "ground_state": {"method": "r²SCAN", "program": "dft", "energy_above_hull_meV_per_atom": 18, "magnetic_order": "none"}, "run_times": {"this_property": ["r²SCAN single point with electric field gradients (12 atoms, 180 k-points): 19 s on 4 vCPUs (Intel Xeon)."]}}